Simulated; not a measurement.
{"subject": "Segregation of In to the coincidence interface of Cu(001) with TiN(001)", "series": ["Guests at the coincidence interface of Cu(001) with TiN(001), in which the guest changes", "In at the interfaces of Cu (fcc), in which the other material or the faces that meet changes"], "method": "Plane-wave PAW r²SCAN, at a cutoff of 510 eV, with no spin–orbit coupling, zero-point energy or entropy. The periodic cell has 177 sites and one guest for every 0.83 nm² of the interface, 9.1 Å from its images. Its size is fixed, and its second interface, whose atoms are held, is 15.0 Å away across the Cu. The learned potential PET-MAD proposed forms at the interface from 29 starts. r²SCAN relaxed 7 of those forms, mostly the likeliest to be lowest. The perfect crystal, in a cell of 108 sites, was searched likewise. The starts had the guest both on sites and in holes, and an atom that it replaces goes to the perfect crystal. A guest beside a vacancy wasn't tried, and a large one may lie lower there. Nor was it tried on the sites of the TiN or inside that, where it may lie lower. Relaxations ran to 0.015 eV/Å, looser than the program's default, on 5 k-points with a Gaussian smearing of 0.25 eV. Each energy is a single point on 30 k-points, at a smearing of 0.15 eV, with a search for lower electronic states, extrapolated to no smearing. In those the program solves a few k-points and interpolates to the rest, which isn't its default, and the search's trials take a coarser mesh. The other cells' meshes are about as dense. The other methods are such single points on r²SCAN's lowest structures, scaled to their own volume of Cu: PBEsol (480 eV, lengths × 0.9964) and RPBE (480 eV, lengths × 1.0269). Neighbours are an element's atoms up to 1.25 times as far as its nearest. A segregation energy is a form's energy less that of the guest's lowest form in the perfect crystal, so a negative one means that the interface binds it. Whether the guest would dissolve or precipitate isn't tested.", "known_errors": "In our tests on 6 cases at interfaces, twice the area moved the lowest segregation energy by 0.04 eV on average (8% of the mean size, and at most 0.11 eV), and the change in the work of separation by 0.07 eV on average (8% of the mean size, and at most 0.18 eV). Harder searches on other potentials found a form over 0.05 eV lower, in the bulk or at the interface, in none of 20 random cases, and on the faces in 4 of 20. None of those tests had a compound wire or SiO2. ", "lab_check": "Too few measurements could be compared to pass or fail our segregation energies at interfaces. Against the only one, a loosely measured enthalpy at Al's interface with Al₂O₃, r²SCAN bound the guest too weakly, by 57% of the measured size.", "clean_interface": {"method": "r²SCAN", "surface_cells_of_wire_and_partner": [13, 9], "angle_between_their_shortest_lattice_vectors_deg": 33.7, "wire_strain_percent": 0, "partner_principal_strains_percent": [1.5, 1.5], "wire_thickness_A": 15.0, "partner_thickness_A": 8.6, "wire_atoms_in_a_full_layer": 13, "wire_atoms_added_at_the_interface": 1, "wires_outer_layers": [{"atoms": 14, "spacing_from_the_partners_first_layer_A": 2.32}], "pairs_across_the_interface": {"Cu-N": {"shortest_A": 1.99, "within_2.44_A": {"pairs_per_nm2": 7.2, "mean_A": 2.01}}, "Cu-Ti": {"shortest_A": 2.67, "within_3.5_A": {"pairs_per_nm2": 45.7, "mean_A": 2.96}}}, "work_of_separation_J_m2": 1.44, "parted_face": "The faces keep the interface's own arrangement or number of atoms, so they aren't both perfect.", "work_of_adhesion_against_a_perfect_face_J_m2": 1.32, "work_of_parting_one_layer_within_the_wire_J_m2": 2.85, "found_by": "learned potentials' searches over translations and the number of the wire's atoms, with the lowest forms relaxed in r²SCAN. The orientation and termination were chosen, and the interface was kept sharp."}, "in_the_perfect_crystal": [{"form": "in place of Cu", "r²SCAN": {"site_without_the_guest": {"neighbours": "12 Cu at a mean 2.53 Å", "Voronoi_volume_A3": 11.4}, "guest_to_neighbours_A": {"Cu": [2.61, 2.62, 2.62, 2.62, 2.62, 2.62, 2.62, 2.62, 2.62, 2.62, 2.62, 2.62]}, "guest_Voronoi_volume_A3": 12.7, "largest_move_of_the_host_A": 0.09, "guest_Bader_charge_e": 0.41}}], "at_the_interface": [{"form": "in place of Cu, 2.6 Å from the plane (the roomiest site)", "such_places_per_nm2": 2.41, "r²SCAN": {"site_without_the_guest": {"neighbours": "13 Cu at a mean 2.70 Å", "Voronoi_volume_A3": 13.3}, "guest_to_neighbours_A": {"Cu": [2.59, 2.62, 2.65, 2.68, 2.71, 2.75, 2.78, 2.78, 2.81, 2.81, 2.82, 3.03, 3.06, 3.19]}, "guest_Voronoi_volume_A3": 14.7, "largest_move_of_the_host_A": 0.18, "guest_Bader_charge_e": 0.47, "segregation_energy_eV": -0.84}}, {"form": "in place of Cu, 2.6 Å from the plane", "such_places_per_nm2": 2.41, "r²SCAN": {"site_without_the_guest": {"neighbours": "12 Cu at a mean 2.56 Å", "Voronoi_volume_A3": 12.0}, "guest_off_that_site_A": 0.61, "guest_to_neighbours_A": {"Cu": [2.6, 2.62, 2.64, 2.67, 2.68, 2.71, 2.76, 2.79, 2.81, 2.87, 2.88, 3.01, 3.11]}, "guest_Voronoi_volume_A3": 14.7, "largest_move_of_the_host_A": 1.1, "guest_Bader_charge_e": 0.47, "segregation_energy_eV": -0.6}}, {"form": "in place of Cu, 2.6 Å from the plane", "such_places_per_nm2": 2.41, "r²SCAN": {"site_without_the_guest": {"neighbours": "11 Cu at a mean 2.50 Å", "Voronoi_volume_A3": 11.5}, "guest_off_that_site_A": 0.84, "guest_to_neighbours_A": {"Cu": [2.54, 2.58, 2.63, 2.64, 2.74, 2.74, 2.78, 2.79, 2.81, 2.85, 2.91, 3.08]}, "guest_Voronoi_volume_A3": 14.8, "largest_move_of_the_host_A": 1.35, "guest_Bader_charge_e": 0.46, "segregation_energy_eV": -0.58}}, {"form": "in place of Cu, 1.3 Å from the plane", "such_places_per_nm2": 2.41, "r²SCAN": {"site_without_the_guest": {"neighbours": "8 Cu at a mean 2.52 Å, 1 N at a mean 2.57 Å and 3 Ti at a mean 3.12 Å", "Voronoi_volume_A3": 12.7}, "guest_to_neighbours_A": {"Cu": [2.54, 2.57, 2.62, 2.68, 2.68, 2.69, 2.71, 2.71, 3.15], "N": [2.58], "Ti": [2.88, 3.19, 3.46]}, "guest_Voronoi_volume_A3": 14.5, "largest_move_of_the_host_A": 0.24, "guest_Bader_charge_e": 0.33, "segregation_energy_eV": -0.36}}, {"form": "in place of Cu, 3.0 Å from the plane", "such_places_per_nm2": 2.41, "r²SCAN": {"site_without_the_guest": {"neighbours": "12 Cu at a mean 2.55 Å", "Voronoi_volume_A3": 11.7}, "guest_off_that_site_A": 0.34, "guest_to_neighbours_A": {"Cu": [2.51, 2.57, 2.62, 2.65, 2.71, 2.71, 2.75, 2.77, 2.79, 2.81, 2.9, 2.95]}, "guest_Voronoi_volume_A3": 14.3, "largest_move_of_the_host_A": 0.68, "guest_Bader_charge_e": 0.41, "segregation_energy_eV": -0.35}}, {"form": "in place of Cu, 0.9 Å from the plane", "such_places_per_nm2": 2.41, "r²SCAN": {"site_without_the_guest": {"neighbours": "1 N at a mean 2.05 Å, 9 Cu at a mean 2.69 Å and 4 Ti at a mean 2.98 Å", "Voronoi_volume_A3": 12.8}, "guest_off_that_site_A": 0.33, "guest_to_neighbours_A": {"N": [2.4], "Cu": [2.57, 2.61, 2.62, 2.62, 2.64, 2.77, 2.78, 2.95, 3.0, 3.13], "Ti": [3.01, 3.02, 3.38, 3.43]}, "guest_Voronoi_volume_A3": 14.4, "largest_move_of_the_host_A": 0.41, "guest_Bader_charge_e": 0.43, "segregation_energy_eV": -0.31}}, {"form": "in place of Cu, 3.1 Å from the plane (the tightest site)", "such_places_per_nm2": 2.41, "r²SCAN": {"site_without_the_guest": {"neighbours": "11 Cu at a mean 2.51 Å", "Voronoi_volume_A3": 11.5}, "guest_to_neighbours_A": {"Cu": [2.46, 2.63, 2.63, 2.64, 2.65, 2.65, 2.68, 2.68, 2.69, 2.71, 2.83]}, "guest_Voronoi_volume_A3": 13.7, "largest_move_of_the_host_A": 0.39, "guest_Bader_charge_e": 0.42, "segregation_energy_eV": -0.31}}], "lowest_form": {"segregation_energy_eV": {"r²SCAN": -0.84, "PBEsol": -0.85, "RPBE": -0.76}, "agreement": "The methods agree on the sign. In r²SCAN, PBEsol and RPBE the interface binds the guest. They span 0.09 eV, or 11% of the largest."}, "cohesion": {"method": "The cell is parted between its two materials by 13 Å of vacuum, with a dipole correction, and relaxed. The change in the work of separation is the guest's energy on the faces less that in its lowest form at the interface (Rice and Wang's measure), so a positive one strengthens it and a negative one embrittles it. This is ideal brittle parting, with no plasticity, and it matters only as far as the guest gathers there. r²SCAN relaxed 5 of the potential's forms on the faces. The two materials stay joined at the cell's second interface.", "lab_check": "This sort missed its lab check, of the sign of a guest's effect on adhesion. With the guest in the lowest form that counted on either face, r²SCAN (in some cases r²SCAN+rVV10) had the right sign in 12 of 13 cases where it lowers a measured adhesion, and in 6 of 11 where it raises one (3 of 11 before we found values on oxides' faces unsound, and stopped counting them). With the guest kept on the wire's face those were 9 of 13 and 9 of 11. Most of the measurements are loose, and a bare face can be far more reactive than a real one.", "with_the_guest_on_the_face_of_the_wire": {"form": "in place of Cu, 0.4 Å beyond the outermost plane of the face of Cu", "r²SCAN": {"site_without_the_guest": {"neighbours": "4 Cu at a mean 2.39 Å"}, "guest_off_that_site_A": 0.42, "guest_to_neighbours_A": {"Cu": [2.68, 2.68, 2.68, 2.68]}, "largest_move_of_the_host_A": 0.03, "guest_Bader_charge_e": 0.32, "change_in_work_function_eV": -0.01, "segregation_energy_eV": -1.46}, "change_in_work_of_separation_eV_per_guest": {"r²SCAN": -0.61, "PBEsol": -0.58, "RPBE": -0.46}, "at_this_coverage": {"r²SCAN": {"J_m2": -0.12, "percent_of_the_clean_work": -8.2}}, "agreement": "The methods agree on the sign. In r²SCAN, PBEsol and RPBE it lowers the work of separation of the interface. They span 0.15 eV, or 25% of the largest."}, "with_the_guest_on_the_face_of_the_other_material": {"form": "added, 2.2 Å beyond the outermost plane of the face of TiN", "r²SCAN": {"guest_to_neighbours_A": {"N": [2.28]}, "largest_move_of_the_host_A": 0.08, "guest_Bader_charge_e": 0.03, "change_in_work_function_eV": 0.74, "segregation_energy_eV": 0.37}, "change_in_work_of_separation_eV_per_guest": {"r²SCAN": 1.21, "PBEsol": 1.34, "RPBE": 1.05}, "at_this_coverage": {"r²SCAN": {"J_m2": 0.23, "percent_of_the_clean_work": 16.2}}, "agreement": "The methods agree on the sign. In r²SCAN, PBEsol and RPBE it raises the work of this parting, which isn't the easiest. They span 0.29 eV, or 22% of the largest."}}, "structure": {"about": "The lowest form at the interface, relaxed in r²SCAN, in Å, from the guest outwards. The interface is normal to z.", "cell": [[-7.585, 5.057, 0.0], [-5.057, -7.585, 0.0], [3.792, -2.528, 23.66]], "atoms": "In 0.00 0.00 0.00; Cu 0.00 -2.54 -0.55; Cu -1.35 1.70 1.46; Cu 2.57 0.33 -0.54; Cu -2.63 0.26 -0.46; Cu 1.23 2.11 1.16; Cu 0.38 -1.99 1.85; Cu 2.07 -0.12 1.84; Cu 1.25 -1.07 -2.25; Cu -1.28 -1.06 -2.26; Cu -2.02 -0.82 1.78; Cu -0.05 2.71 -0.76; Cu 1.24 1.44 -2.36; Cu -1.35 1.44 -2.33; Cu 2.41 -2.09 -0.01; Cu -2.59 -2.24 -0.40; Ti -0.08 -0.12 3.77; Cu -2.62 2.75 -0.45; Cu 2.52 2.85 -0.66; Cu -1.31 -3.64 1.20; Cu -0.05 0.20 -4.10; Cu -0.84 3.98 1.03; Cu 3.74 1.53 1.20; N -0.51 1.90 3.73; N 2.03 0.23 3.79; Cu -3.87 1.41 1.37; N -2.16 -0.62 3.77; N 0.37 -2.30 3.80; Cu 1.25 -4.12 1.15; Cu 1.21 -3.55 -2.42; Cu -1.30 -3.56 -2.38; Cu 3.73 -1.04 -2.26; Cu -4.33 -0.93 1.03; Cu -3.77 -1.00 -2.37; Cu 3.76 1.46 -2.39; Cu -0.04 -2.28 -4.14; Ti 1.68 2.35 3.75; Cu -3.82 1.56 -2.35; Cu 2.47 0.20 -4.13; Ti -2.61 1.49 3.78; Cu -1.38 4.00 -2.37; Cu 1.25 4.05 -2.39; Cu -2.55 0.23 -4.14; Cu 4.40 -1.22 1.74; Ti 2.48 -1.95 3.78; Cu -0.06 2.73 -4.10; Ti -1.73 -2.75 3.80; Cu -0.05 -4.97 -0.63; Cu 1.42 4.49 1.79; Cu 5.07 0.16 -0.42; Cu -5.12 0.35 -0.77; Cu 2.49 -2.28 -4.12; Cu -0.03 5.30 -0.75; Cu -2.55 -2.29 -4.14; Ti -0.90 3.98 3.72; Cu 2.48 2.74 -4.14; Cu -2.59 2.75 -4.14; Ti 4.14 0.68 3.79; Ti -4.29 -1.00 3.73; N -0.07 -0.19 5.81; Ti 0.73 -4.41 3.75; N 1.21 4.44 3.77; N 3.73 2.76 3.80; N 4.56 -1.45 3.77; Cu 1.22 -1.04 -5.92; Cu -1.30 -1.03 -5.92; Ti -0.47 1.93 5.85; N 2.90 -3.98 3.75; Ti 2.04 0.22 5.85; Cu 1.20 1.48 -5.90; Cu -1.31 1.49 -5.91; Ti -2.17 -0.62 5.84; Ti 0.36 -2.29 5.85; Cu -0.05 -4.83 -4.16; Cu 6.06 1.08 1.79; N 1.62 2.34 5.82; N -2.59 1.49 5.81; Cu -5.09 0.24 -4.13; N 2.47 -1.88 5.81; N -1.75 -2.72 5.84; Cu -0.04 5.28 -4.14; Cu -6.38 -1.06 -2.40; Cu 1.22 -3.56 -5.91; Cu -1.31 -3.56 -5.91; N -0.90 4.02 5.79; Cu -3.84 -1.03 -5.91; Cu 3.74 1.48 -5.91; Cu -2.59 5.26 -4.15; N 4.15 0.65 5.83; Cu -3.84 1.49 -5.92; Cu 1.22 4.01 -5.90; Cu -1.31 4.01 -5.90; N -4.28 -1.04 5.79; N 0.78 -4.41 5.82; N 6.25 1.08 3.77; Ti 1.19 4.44 5.84; Ti 3.73 2.76 5.89; Ti 4.58 -1.45 5.84; Ti 2.87 -4.00 5.86; Cu -0.05 0.22 -7.70; Ti -0.06 -0.18 7.93; Cu -0.05 -2.30 -7.70; Cu 2.47 0.23 -7.71; Cu -2.57 0.23 -7.70; Cu -3.85 4.01 -5.93; Cu -0.04 2.76 -7.68; N -0.48 1.91 7.96; N 2.05 0.23 7.97; N -2.17 -0.62 7.96; N 0.36 -2.30 7.97; Cu -2.59 -2.29 -7.68; Ti 1.63 2.34 7.96; Ti -2.59 1.49 7.93; Ti 2.47 -1.89 7.93; Cu 2.48 2.74 -7.69; Cu -2.59 2.75 -7.70; Ti -1.75 -2.73 7.96; Ti 6.27 1.06 5.84; Cu -6.37 -1.04 -5.90; Ti -0.90 4.01 7.93; Ti 4.15 0.66 7.96; Ti -4.28 -1.03 7.93; Cu -0.05 -4.82 -7.69; Ti 0.78 -4.41 7.96; N 1.20 4.44 7.96; Cu -5.12 0.22 -7.68; N 3.73 2.76 8.01; N 4.58 -1.46 7.96; Cu -0.05 5.28 -7.69; N 2.89 -3.99 7.97; Cu 1.21 -1.04 -9.48; Cu -5.11 2.76 -7.70; Cu -1.34 -1.06 -9.50; Cu -2.57 5.27 -7.68; Cu -1.28 1.51 -9.47; Cu 1.18 1.51 -9.50; N -0.06 -0.19 10.00; N 6.26 1.07 7.96; Ti -0.49 1.87 10.00; Cu -1.34 -3.54 -9.46; Ti 2.05 0.18 10.00; Ti -2.21 -0.61 10.00; Ti 0.36 -2.26 10.00; Cu -3.85 -1.01 -9.46; Cu 3.76 1.46 -9.46; Cu -3.88 1.47 -9.47; Cu -1.32 3.99 -9.47; Cu 1.23 4.02 -9.47; N 2.47 -1.88 10.00; N 1.60 2.35 10.08; N -1.73 -2.70 10.08; N 4.13 0.63 10.08; Ti 1.17 4.45 10.00; Cu -3.83 4.04 -9.50; N 0.81 -4.43 10.08; Ti 3.73 2.76 10.04; Ti 4.62 -1.46 10.00; Ti 2.89 -3.95 10.00; Cu -0.08 0.23 -11.22; Cu -2.60 0.26 -11.14; Cu -0.07 -2.32 -11.21; Cu -6.40 -1.04 -9.46; Cu 2.47 0.25 -11.21; Cu -6.35 1.48 -9.50; N 5.00 -3.57 9.96; Cu 2.51 2.77 -11.14; Cu -2.57 2.72 -11.14; Cu 0.03 2.84 -11.48; Ti 6.30 1.06 10.00; Cu -2.67 -2.21 -11.48; N 6.67 -1.04 10.01; N 3.32 -6.09 10.01; Cu -0.06 5.28 -11.03; Cu -5.21 0.14 -11.48; Cu -5.09 2.75 -11.22; Cu -2.50 5.20 -11.48; Cu -7.68 0.21 -11.14"}, "run_times": ["relaxations with the learned potential PET-MAD, which propose the guest's sites, 3 runs (108 to 177 atoms): 86 to 231 s each on 16 vCPUs (AMD EPYC, Intel Xeon).", "r²SCAN relaxation, 4 runs (108 to 109 atoms): 95 to 346 s each on 8 vCPUs (AMD EPYC).", "r²SCAN single point, with a search for lower electronic states, in the DFT code, 2 runs (108 to 177 atoms): 36 to 73 s each on one H200.", "r²SCAN single point, with a search for lower electronic states, in the DFT code, 2 runs (108 to 177 atoms): 502 to 1,613 s each on 16 vCPUs (AMD EPYC).", "PBEsol stresses of the perfect crystal, for its lattice, in the DFT code (1 atoms): 4 s on 16 vCPUs (AMD EPYC).", "PBEsol single point, with a search for lower electronic states, in the DFT code, 4 runs (108 to 177 atoms): 22 to 48 s each on one H200.", "RPBE stresses of the perfect crystal, for its lattice, in the DFT code (1 atoms): 5 s on 16 vCPUs (AMD EPYC).", "RPBE single point, with a search for lower electronic states, in the DFT code, 3 runs (108 to 177 atoms): 25 to 46 s each on one H200.", "RPBE single point, with a search for lower electronic states, in the DFT code, 5 runs (108 to 178 atoms): 30 to 66 s each on one H100.", "r²SCAN relaxation, 11 runs (177 atoms): 247 to 1,325 s each on 16 vCPUs (AMD EPYC, Intel Xeon).", "r²SCAN relaxation, 7 runs (177 to 178 atoms): 15 to 26 s each on one H100.", "r²SCAN single point, with a search for lower electronic states, in the DFT code, 10 runs (177 to 178 atoms): 83 to 137 s each on one H100.", "PBEsol single point, with a search for lower electronic states, in the DFT code, 4 runs (177 to 178 atoms): 48 to 54 s each on one H100.", "r²SCAN relaxation (177 atoms): 19 s on one H200."]}